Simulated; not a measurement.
{"formula": "Ba6PtN", "space_group": "P-31m", "property": "magnetic ground state among collinear orders", "method": {"name": "r²SCAN+rVV10", "program": "dft", "known_error": "On metals with no moment on V to Ni or in an f shell in our tests, it told rightly whether a magnet has a net moment or is an antiferromagnet in 4 of 7, gave moments to 7 of 18 that have no magnetic order, and made weak magnets' moments several times too large. Its competing phases and elements may have used any of our builds. Put on one zero, their energies agreed within 0.13 meV per atom in nine of ten, but about one magnetic run in fifty ended in another state."}, "notes": ["The moments are spins alone, and a site's is that within a sphere whose radius is about 0.4 of its atom's shortest bond.", "The values with spin–orbit coupling rest on a further run, with no atom moved and the spins started along c. All the others leave it out."], "caution": "Some of these results are doubtful; see the notes after them.", "structure": {"cell": {"a": 7.806, "c": 7.465}, "sites": [["Ba", "6k", 0.2856, 0, 0.278], ["Pt", "1a", 0, 0, 0], ["N", "1b", 0, 0, 0.5]], "relaxed_in": "r²SCAN+rVV10", "starting_structure": "a calculated one from the Alexandria database"}, "values": {"magnetic_order": "ferromagnetic", "kind_of_order_is_decided_in_this_method": false, "net_moment_μB_per_formula_unit": 1.33, "magnetisation_T": 0.039, "site_moments_μB": {"Ba": 0.03, "N": 0.05}, "spin_polarisation_at_fermi_level_percent": -3, "with_spin_orbit": {"net_spin_moment_μB_per_formula_unit": 1.02}, "without_it_on_the_same_k_points": {"net_spin_moment_μB_per_formula_unit": 1.04}}, "ground_state": {"method": "r²SCAN+rVV10", "program": "dft", "energy_above_hull_meV_per_atom": 76}, "notes_on_the_results": {"notes": ["By their coarse meshes of k-points, the list's energies can be several meV off.", "The polarisation is averaged over about 0.1 eV, and is negative since it favours the minority spin.", "The magnetic order is undecided, since a rougher run with opposed spins, which are slight within the atomic spheres, ended near or below parallel spins and wasn't followed up. The values are for the lowest of the other states. DFT often gives a metal weak moments that the real one lacks, so this one's may not be real.", "No state is clearly lower than this one, of those found from seven collinear starts. The list's distances and energies, per Ba or N atom, are from rougher runs with fewer k-points, on the structure relaxed from parallel spins. With the two compared states relaxed and with the full k-points, the best other state lies 11.1 meV per Ba or N atom higher. Most of the moment lies outside the spheres of the atoms that count as magnetic, so these energies aren't couplings between those atoms' spins. One rougher run, whose opposed spins are slight within the atomic spheres, ended 0.3 meV per Ba or N atom above parallel spins, and isn't counted among the other states. So parallel spins may lead by less or not at all."]}}